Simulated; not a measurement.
{"formula": "C13H8Br3NO", "space_group": "P-1", "property": "relaxed structure and formation energy", "method": {"name": "r²SCAN+rVV10", "program": "dft", "known_error": "On molecular and organic crystals with hydrogen in our tests, none with a Hubbard U, it put 14 formation energies 0.1 eV per atom below their measured enthalpies, and made volumes 5% too small, on average. Its competing phases and elements may have used any of our builds. Put on one zero, their energies agreed within 0.13 meV per atom in nine of ten, but about one magnetic run in fifty ended in another state."}, "notes": ["The hull is built from a list of measured and predicted phases of these elements, in the same method. Most of those were relaxed by a learned potential and then loosely by DFT, which in a few left the potential's cell as it was.", "The formation energy leaves out zero-point energy, which matters with so much hydrogen.", "The cohesive energy is relative to free atoms, and not to free molecules.", "An organic compound can lie far above the hull and still keep, since its bonds change only over high barriers.", "The groups are judged by their atoms' distances, and leave out bonds to metals.", "A label such as C1 counts that element's sites, in the structure's order.", "The formation energy is relative to graphite, H₂ molecules, O₂ molecules, N₂ molecules and solid Br₂.", "Our list of phases has no other structure of this formula, so none was compared.", "In a crystal of molecules, the gap in r²SCAN+rVV10 was typically 35 to 45% narrower than by G₀W₀ in our tests."], "structure": {"cell": {"a": 7.776, "b": 8.468, "c": 10.903, "alpha": 87.07, "beta": 74.31, "gamma": 66.08}, "sites": [["C", "2i", 0.0179, 0.1054, 0.1578], ["C", "2i", 0.035, 0.6614, 0.6512], ["C", "2i", 0.0727, 0.1618, 0.356], ["C", "2i", 0.087, 0.7179, 0.8474], ["C", "2i", 0.0974, 0.0457, 0.259], ["C", "2i", 0.1142, 0.5999, 0.7527], ["C", "2i", 0.267, 0.9564, 0.4715], ["C", "2i", 0.3146, 0.0424, 0.6697], ["C", "2i", 0.3491, 0.912, 0.5784], ["C", "2i", 0.4056, 0.9931, 0.7685], ["C", "2i", 0.4534, 0.304, 0.3078], ["C", "2i", 0.4671, 0.739, 0.5903], ["C", "2i", 0.4814, 0.1785, 0.218], ["H", "2i", 0.0392, 0.0136, 0.0838], ["H", "2i", 0.0544, 0.5713, 0.5763], ["H", "2i", 0.1789, 0.9077, 0.2607], ["H", "2i", 0.1934, 0.4624, 0.7579], ["H", "2i", 0.1549, 0.2089, 0.5815], ["H", "2i", 0.3103, 0.8503, 0.4011], ["H", "2i", 0.4142, 0.2132, 0.1401], ["H", "2i", 0.4931, 0.6412, 0.519], ["O", "2i", 0.2023, 0.2069, 0.6608], ["N", "2i", 0.1504, 0.1136, 0.4606], ["Br", "2i", 0.1932, 0.6379, 0.9878], ["Br", "2i", 0.3004, 0.5396, 0.289], ["Br", "2i", 0.3756, 0.1701, 0.8816]], "relaxed_in": "r²SCAN+rVV10", "before_relaxation": {"source": "a measured one from the Crystallography Open Database", "space_group": "P-1", "cell": {"a": 7.985, "b": 8.594, "c": 11.02, "alpha": 87.8, "beta": 76.69, "gamma": 65.18}, "sites": [["C", "2i", 0.0109, 0.1053, 0.1605], ["C", "2i", 0.0304, 0.6652, 0.657], ["C", "2i", 0.0705, 0.1611, 0.3519], ["C", "2i", 0.0887, 0.7199, 0.8488], ["C", "2i", 0.0907, 0.0482, 0.26], ["C", "2i", 0.1116, 0.6055, 0.756], ["C", "2i", 0.264, 0.9597, 0.4707], ["C", "2i", 0.3183, 0.0414, 0.6651], ["C", "2i", 0.3499, 0.9136, 0.5756], ["C", "2i", 0.4048, 0.9912, 0.7654], ["C", "2i", 0.4572, 0.3008, 0.3121], ["C", "2i", 0.4606, 0.7449, 0.5897], ["C", "2i", 0.4837, 0.1781, 0.2222], ["H", "2i", 0.0233, 0.0272, 0.0991], ["H", "2i", 0.0436, 0.5877, 0.595], ["H", "2i", 0.1595, 0.931, 0.2652], ["H", "2i", 0.1817, 0.4884, 0.7603], ["H", "2i", 0.201, 0.2252, 0.5854], ["H", "2i", 0.2907, 0.8742, 0.4106], ["H", "2i", 0.427, 0.2103, 0.1549], ["H", "2i", 0.4797, 0.6606, 0.531], ["O", "2i", 0.209, 0.207, 0.6579], ["N", "2i", 0.153, 0.113, 0.4575], ["Br", "2i", 0.1986, 0.64, 0.9852], ["Br", "2i", 0.3054, 0.5357, 0.2925], ["Br", "2i", 0.375, 0.1625, 0.8789]]}}, "values": {"formation_energy_eV_per_atom": -0.025, "energy_above_hull_meV_per_atom": 293, "cohesive_energy_eV_per_atom": 5.06, "band_gap_eV": 2.2, "gap_is_direct": false, "least_direct_gap_eV": 2.27, "density_g_per_cm3": 2.29, "volume_Å3_per_atom": 12.12, "magnetic_order": "none", "covalent_groups_of_non_metals_per_formula_unit": {"C13H8Br3NO": 1}, "dimensions_of_bonding": 0, "is_polar": false, "nearest_neighbours_Å": {"H–O": 1.02, "C–H": 1.08, "C–N": 1.29, "C–O": 1.33, "C–C": 1.38, "C–Br": 1.89}, "neighbours": {"C1, C2, C5, C6, C12 and C13": "1 H at 1.08 Å and 2 C at 1.38 to 1.40 Å (C–C–C 119 to 121°)", "C3": "1 N at 1.40 Å and 2 C at 1.40 Å", "C4, C10 and C11": "2 C at 1.38 to 1.40 Å (121 to 122° apart) and 1 Br at 1.89 to 1.90 Å", "C7": "1 H at 1.09 Å, 1 N at 1.29 Å and 1 C at 1.44 Å (N–C–C 121°)", "C8": "1 O at 1.33 Å and 2 C at 1.40 and 1.42 Å", "C9": "3 C (1 at 1.40, 1 at 1.42 and 1 at 1.44 Å)", "H1, H2, H3, H4, H6, H7 and H8": "1 C at 1.08 to 1.09 Å", "H5": "1 O at 1.02 Å, facing 1 N at 1.60 Å (O–H···N 151°)", "O": "1 H at 1.02 Å and 1 C at 1.33 Å", "N": "2 C at 1.29 and 1.40 Å (122° apart)", "Br1, Br2 and Br3": "1 C at 1.89 to 1.90 Å"}, "lowest_mixture_of_other_formulas": [{"formula": "C", "share_of_atoms": 0.5}, {"formula": "NH4Br", "space_group": "P-43m", "share_of_atoms": 0.231, "formation_energy_eV_per_atom": -0.6, "structure_is_from": "the Materials Project"}, {"formula": "(H3O)Br", "space_group": "R3m", "share_of_atoms": 0.192, "formation_energy_eV_per_atom": -0.827, "structure_is_from": "the Materials Project"}, {"formula": "HBr", "space_group": "Cmc2_1", "share_of_atoms": 0.077, "formation_energy_eV_per_atom": -0.264, "structure_is_from": "the Materials Project"}], "energy_above_that_mixture_meV_per_atom": 293}, "measured": ["Measured at 294 K: a = 7.985 Å, b = 8.594 Å, c = 11.020 Å, α = 87.80°, β = 76.69° and γ = 65.18° (Guo and Zhang, Acta Crystallographica E, 2007; COD 2216771). The relaxed volume is 5.4% smaller. In the measured cell, the relaxed fractional coordinates put every atom but H within 0.08 Å of its measured place, and every H within 0.46 Å. A measured place of H is often rough, above all where it was found with X-rays, which hardly see H and put it too near the atom that it is bonded to. One C atom's 2 nearest C in the measured crystal lie at a mean of 1.37 Å, and in the relaxed one the same atoms lie at a mean of 1.40 Å. Either the calculation or the measurement may be at fault, since published coordinates are often much less sure than the cell."], "notes_on_the_results": {"notes": ["DFT reaches this structure both by itself and after a learned potential has taken the relaxation's first steps. No distortion of lower symmetry was looked for, except any that an order of spins or orbitals brings, so the crystal may be unstable against one.", "Its volume ends 5% smaller than in the measured structure from which it began. The calculation leaves out thermal and zero-point expansion.", "The strongest bonds, judged by their lengths, form separate C₁₃H₈ONBr₃ groups, and the shortest contact between those is H–H at 2.13 Å. Between atoms other than H it is C–C at 3.18 Å.", "No moments survive from a start with parallel spins.", "The band gap is indirect, from a point near k = (0.19, −0.38, 0.33) to Γ. The least direct gap lies at a point near k = (0, 0.5, −0.17). Here k is in the reciprocal axes of the conventional cell."]}, "run_times": {"relaxation_and_ground_state": ["The learned potential PET-MAD, first guess at the structure, which DFT may not use (52 atoms): 23 s on 4 vCPUs (Intel Xeon).", "r²SCAN+rVV10 single point, 2 runs (52 atoms, 18 k-points, spin-polarised): 9 to 11 s each on 16 vCPUs (AMD EPYC).", "r²SCAN+rVV10 relaxation, 5 runs (52 atoms): from 9 s (18 k-points, 2 steps) to 29 s (18 k-points, 14 steps) on 16 vCPUs (AMD EPYC), summing to 85 s.", "r²SCAN+rVV10 single point with band energies, 2 runs (52 atoms, 18 k-points): 17 s (bands at 95 k-points) and 17 s (bands at 44 k-points) on 16 vCPUs (AMD EPYC).", "Together these used 39 vCPU-minutes."]}}